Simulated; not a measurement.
{"formula": "Ba3AsN", "space_group": "C2/m", "property": "effective masses", "method": {"name": "r²SCAN+rVV10 without spin–orbit coupling or phonons, as the bare bands' conductivity masses, averaged over each edge's carriers at 300 K", "program": "The DFT code and BoltzTraP2 26.3.1", "known_error": "In our tests against HSE06 with spin–orbit coupling, r²SCAN's mean masses were 8% off for the electrons of 12 semiconductors and 13% off for the holes of nine, which were mostly too light."}, "notes": ["A carrier's mass is the harmonic mean over directions.", "The distance to the next band is the least at one k-point, among the states within 0.1 eV of the edge.", "The remaining notes are on the crystal's structure and ground state.", "The gap in r²SCAN+rVV10 is typically 20 to 30% too narrow, by our tests."], "values": {"electron_mass_mₑ": 0.47, "electron_masses_by_direction_mₑ": {"along b": 0.24, "at 3° from the normal to the bc plane": 0.69, "at 3° from c": 1.2}, "electron_density_of_states_mass_mₑ": 0.6, "effective_density_of_conduction_states_at_300_K_per_cm3": 1.2e+19, "conduction_bottom_at": "Γ", "distance_to_the_next_conduction_band_eV": 0.02, "hole_mass_mₑ": 0.4, "hole_masses_by_direction_mₑ": {"at 28° from the normal to the ab plane": 0.23, "at 2° from [10−1]": 0.59, "along b": 0.68}, "hole_density_of_states_mass_mₑ": 0.4, "effective_density_of_valence_states_at_300_K_per_cm3": 6.3e+18, "valence_top_at": "Γ", "distance_to_the_next_valence_band_eV": 0.22}, "structure": {"cell": {"a": 12.582, "b": 7.268, "c": 6.623, "beta": 95.31}, "sites": [["Ba", "4i", 0.165, 0, 0.302], ["Ba", "8j", 0.0825, 0.2468, 0.7767], ["As", "4i", 0.335, 0, 0.7542], ["N", "2a", 0, 0, 0], ["N", "2c", 0, 0, 0.5]], "relaxed_in": "r²SCAN+rVV10", "starting_structure": "a calculated one from the Alexandria database"}, "ground_state": {"method": "r²SCAN+rVV10", "program": "dft", "energy_above_hull_meV_per_atom": 0, "magnetic_order": "none"}, "run_times": {"this_property": ["r²SCAN+rVV10 single point with band energies, 6 runs (10 atoms, 36 k-points): from 10 s (bands at 57 k-points) to 16 s (bands at 265 k-points) on 16 vCPUs (AMD EPYC), summing to 78 s.", "BoltzTraP2, band interpolation and Boltzmann transport (10 atoms, 9 bands, 665 irreducible k-points): 34 s on 4 vCPUs (AMD EPYC).", "Together these used 23 vCPU-minutes."]}}